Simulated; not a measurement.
{"formula": "CrV2Se2S4", "space_group": "Pc", "property": "a calculation that gave no result", "of": {"calculation": "the phonons' Boltzmann equation", "settings": {"functional": "r2SCAN", "temperature": 300, "grain": 100}}, "method": {"name": "the phonons' Boltzmann equation, for the crystal as relaxed in r²SCAN+rVV10", "program": "dft"}, "notes": ["The remaining notes are on the crystal's structure and ground state.", "Without a U, r²SCAN+rVV10 can turn an insulating sulfide or selenide with moments into a metal, as r²SCAN did GaV₄S₈ in our tests, though most such metals had no gap in HSE06 either.", "r²SCAN+rVV10 can give a metal moments that are too large, or that the real one lacks, and can choose the wrong order."], "structure": {"cell": {"a": 18.586, "b": 3.211, "c": 5.546, "beta": 95.73}, "sites": [["Cr", "2a", 0, 0.2482, 0], ["V", "2a", 0.336, 0.2533, 0.7786], ["V", "2a", 0.6614, 0.2532, 0.2186], ["Se", "2a", 0.0862, 0.2495, 0.3628], ["Se", "2a", 0.9138, 0.2495, 0.3052], ["S", "2a", 0.257, 0.25, 0.0858], ["S", "2a", 0.4152, 0.2498, 0.1385], ["S", "2a", 0.5824, 0.2498, 0.8587], ["S", "2a", 0.7406, 0.2499, 0.9116]], "relaxed_in": "r²SCAN+rVV10", "starting_structure": "a calculated one from the Alexandria database"}, "ground_state": {"method": "r²SCAN+rVV10", "program": "dft", "energy_above_hull_meV_per_atom": 119, "magnetic_order": "antiferromagnetic"}, "notes_on_the_results": {"notes": ["The conductivity isn't settled, since in 2 of the first 2 pairs of displaced supercells the electrons settled with other magnetic moments than the crystal's at rest. The supercells have other k-points and another smearing than the ground state, which can change a metal's moments too.", "The remaining notes are on the crystal's structure and ground state.", "The crystal's structure is within 0.1 Å of space group R3m.", "The crystal's relaxation began in space group P3m1 with 9 atoms in the primitive cell, and didn't keep that symmetry."]}, "run_times": {"this_calculation": ["Drawing of randomly displaced supercells: 4 s on 4 vCPUs (AMD EPYC).", "r²SCAN+rVV10 single point, 4 runs (spin-polarised): from 4.5 min (108 atoms, 12 k-points) to 12 min (180 atoms, 8 k-points) on 16 vCPUs (AMD EPYC), summing to 36 min.", "Together these used 9.5 vCPU-hours."]}}